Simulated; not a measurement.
{"formula": "Ru2AlSn", "space_group": "P4/mmm", "property": "Bader charges", "method": {"name": "r²SCAN, with Bader's analysis of the density", "program": "our DFT code", "known_error": "In our tests on over 100 crystals, our DFT code's and VASP's mean charges of an element differed by 0.01 e in the median, and by about 0.3 e at most, in perchlorates, where our DFT code's match a calculation with all the electrons."}, "notes": ["A Bader charge is not an oxidation state: in a salt it's usually smaller, and in an alloy it also counts how the atoms share the space.", "Our own script averages the atoms' charges, and gives any maximum of the density on a bond between two like atoms of a non-metal or metalloid to those atoms.", "Electrons between the atoms, as in an electride, count as an atom's unless the density has a maximum there.", "The values leave out spin–orbit coupling."], "values": {"mean_charges_e": {"Ru": -1.34, "Al": 1.98, "Sn": 0.7}, "mean_basin_volumes_Å3": {"Ru": 19.5, "Al": 5.6, "Sn": 14.4}}, "structure": {"cell": {"a": 3.098, "c": 6.162}, "sites": [["Ru", "2g", 0, 0, 0.2395], ["Al", "1c", 0.5, 0.5, 0], ["Sn", "1d", 0.5, 0.5, 0.5]], "relaxed_in": "r²SCAN", "starting_structure": "a calculated one from the Alexandria database"}, "ground_state": {"method": "r²SCAN", "program": "our DFT code", "energy_above_hull_meV_per_atom": 28, "magnetic_order": "none"}, "notes_on_the_results": {"notes": ["The remaining notes are on the crystal's structure and ground state.", "Another structure of this formula, one built by analogy with a form of Ru₂AlGe, in space group Fm-3m, lies 24 meV per atom below the crystal."]}, "run_times": {"this_property": ["Our DFT code, r²SCAN single point with Bader charges (4 atoms, 3,584 k-points): 23 s on 4 vCPUs (Intel Xeon)."]}}